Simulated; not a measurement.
{"material": "amorphous Hf₅₄Al₁₉Si₁₉Sr₈ oxide", "family": "amorphous high-κ oxides", "design": {"base": "Hf", "second": "Si", "second_percent": 19, "third": "Al", "third_percent": 19, "fourth": "Sr", "fourth_percent": 8, "nitrogen": 0}, "nominal_atomic_percent": {"Al": 6.73, "Hf": 19.12, "O": 64.6, "Si": 6.73, "Sr": 2.83}, "method": "One cell of this glass, which learned potentials quenched from the melt and DFT then relaxed. One cell's values scatter about the glass's. Springs kept the hot anions from pairing. So fast a quench leaves more disorder than a real glass has, and the composition may really crystallise or unmix. VASP then calculated the cells in r²SCAN+rVV10 at one k-point, without spin. A cell counts as relaxed if no force is over 0.15 eV/Å. A learned potential proposes how the ions follow a strain or a field, and directions in which it slides are pinned. That can leave one cell's modulus a fifth too high. The moduli are Voigt's averages, an upper bound. Neighbours are counted within 1.32 times the cation's usual distance to its three nearest anions, and their means are over the cations. The mean bond length averages each kind of bond's median. The formation energy is from the elements' crystals and molecules, whose runs had their own cutoff and k-meshes, with no correction. The electrons' responses are plain r²SCAN's. The spectrum is of independent electrons on a finer mesh, with the empty bands raised by HSE06's shift. Tauc's line is fitted where α is 30,000 to 200,000 per cm, and no gap is given where it ends well below the cells' lowest transitions. The index is at 633 nm, from ε∞ in a finite field, with that spectrum's dispersion.", "check_against_measurements": {"summary": "Against measurements on dense films and bulk glasses of oxides and oxynitrides, this method's mean error, and its root-mean-square error in a change, were: density 1% low and 5% (45 cases); Young's modulus 18% low and 21% (29 cases); index 1% high and 3% (34 cases); dielectric constant κ 3% low and 37% (76 cases); Tauc gap 13% low and 23% (31 cases, and 1 with no value). Over amorphous materials of all sorts, they were 1% high and 2% for 50 bond lengths, and 1% high and 13% for 53 coordination numbers. No formation energy or thermal conductivity was compared.", "properties": {"density": {"bar": "met", "least_change_taken_as_resolved": "12%"}, "Young's modulus": {"bar": "missed, with an error in a change of 21% (23% among films), against a bar of 11% and 64% for predicting no change", "least_change_taken_as_resolved": "26%"}, "refractive index": {"bar": "missed, with an error in a change of 4.1% among films, against a bar of 3.5% and 19% for predicting no change", "least_change_taken_as_resolved": "7%"}, "dielectric constant κ": {"bar": "missed, with an error in a change of 37% (45% among films), against a bar of 15% and 90% for predicting no change", "least_change_taken_as_resolved": "57%"}, "Tauc gap": {"bar": "missed, with an error in a change of 23%, against a bar of 9% and 39% for predicting no change", "least_change_taken_as_resolved": "26%"}, "mean bond length": {"bar": "missed, with an error in a change of 2.7% among films, against a bar of 2% and 22% for predicting no change", "least_change_taken_as_resolved": "4%"}, "mean coordination number": {"bar": "missed, with an error in a change of 13% (15% among films), against a bar of 10% and 69% for predicting no change", "least_change_taken_as_resolved": "17%"}}}, "atoms_in_the_cell": {"Al": 8, "Hf": 19, "O": 65, "Si": 6, "Sr": 3}, "density_g_per_cm3": 6.593, "youngs_modulus_gpa": 126.583, "mean_coordination": 5.556, "mean_bond_length_angstrom": 2.046, "formation_energy_ev_per_atom": -3.478, "static_dielectric_constant": 12.63, "refractive_index": 1.873, "tauc_gap_ev": 5.941, "bulk_modulus_gpa": 94.414, "shear_modulus_gpa": 49.58, "electronic_dielectric_constant": 3.429, "hse06_gap_between_levels_at_gamma_ev": 5.548, "failures": [], "structure_from_the_learned_potential": {"cubic_cell_side_angstrom": 10.854, "positions_angstrom": {"Al": [[9.948, 6.71, 1.995], [2.826, 0.685, 2.09], [7.045, 0.184, 6.442], [10.812, 8.563, 10.473], [1.763, 6.544, 7.234], [1.456, 9.452, 4.063], [5.021, 7.33, 0.738], [3.649, 8.805, 6.82]], "Hf": [[9.359, 9.016, 4.599], [8.357, 9.365, 1.091], [3.062, 9.897, 9.885], [4.55, 1.752, 4.293], [0.473, 1.246, 3.646], [7.065, 6.934, 2.965], [1.334, 3.731, 1.146], [8.444, 3.327, 1.442], [0.034, 4.376, 9.235], [8.049, 0.966, 3.716], [3.575, 2.448, 10.063], [1.449, 6.424, 3.854], [6.689, 6.533, 6.021], [6.159, 8.954, 9.28], [9.382, 7.077, 7.998], [0.368, 9.814, 7.337], [4.111, 4.792, 2.43], [6.306, 0.951, 1.06], [7.736, 6.125, 10.667]], "O": [[5.382, 6.535, 9.905], [0.294, 8.147, 4.084], [3.387, 6.64, 1.07], [2.034, 4.804, 2.665], [10.237, 3.779, 0.52], [8.438, 10.648, 5.437], [8.472, 5.943, 6.58], [4.618, 8.954, 0.075], [0.871, 7.182, 1.76], [2.659, 1.342, 3.797], [4.742, 3.556, 3.738], [9.432, 2.479, 3.34], [3.689, 6.168, 3.937], [3.641, 0.875, 8.629], [1.525, 2.986, 10.009], [1.052, 1.888, 1.832], [1.362, 10.31, 9.02], [4.641, 0.778, 2.322], [6.706, 5.546, 4.375], [10.479, 5.677, 3.341], [4.095, 2.119, 6.269], [8.406, 5.669, 1.805], [7.563, 7.96, 4.821], [6.915, 2.304, 2.526], [7.306, 10.464, 2.402], [3.545, 10.446, 6.245], [0.598, 10.47, 5.251], [1.933, 8.327, 6.986], [5.467, 1.88, 10.407], [2.92, 0.629, 0.286], [4.355, 4.104, 9.188], [10.144, 9.893, 0.495], [4.226, 8.959, 8.464], [6.917, 7.806, 0.854], [6.311, 0.926, 4.981], [9.868, 8.433, 6.469], [0.826, 3.786, 7.452], [10.007, 2.159, 6.336], [3.268, 6.254, 8.082], [1.65, 1.302, 7.003], [9.745, 10.718, 3.302], [5.33, 8.075, 3.108], [1.742, 8.203, 10.487], [9.498, 2.8, 8.818], [5.67, 5.878, 1.734], [1.315, 5.496, 10.681], [6.53, 9.862, 7.588], [3.423, 3.424, 1.011], [8.876, 8.065, 2.695], [5.791, 5.518, 7.559], [9.562, 7.386, 0.286], [0.921, 2.872, 4.874], [0.355, 6.171, 8.224], [2.84, 8.437, 4.206], [7.624, 7.58, 8.987], [8.318, 1.6, 0.537], [9.071, 5.429, 9.304], [7.052, 10.223, 10.582], [1.576, 10.368, 2.609], [1.333, 5.88, 5.685], [9.854, 0.283, 8.095], [7.276, 4.209, 0.05], [7.637, 1.606, 7.352], [4.776, 7.8, 5.781], [10.336, 8.636, 8.831]], "Si": [[3.283, 0.977, 7.031], [4.243, 7.665, 4.209], [1.886, 6.838, 0.546], [9.219, 1.68, 7.679], [0.785, 2.56, 6.437], [4.611, 5.637, 8.686]], "Sr": [[6.736, 3.283, 8.802], [9.708, 4.427, 5.087], [10.685, 1.119, 10.421]]}}, "structure_relaxed_by_dft": {"cubic_cell_side_angstrom": 10.855, "positions_angstrom": {"Al": [[9.957, 6.727, 2.002], [2.807, 0.705, 2.094], [7.038, 0.173, 6.436], [10.828, 8.583, 10.47], [1.761, 6.544, 7.237], [1.451, 9.454, 4.063], [5.029, 7.348, 0.764], [3.654, 8.805, 6.824]], "Hf": [[9.352, 9.01, 4.602], [8.374, 9.37, 1.089], [3.066, 9.903, 9.893], [4.549, 1.752, 4.282], [0.463, 1.241, 3.65], [7.075, 6.926, 2.966], [1.335, 3.738, 1.145], [8.436, 3.323, 1.444], [0.031, 4.378, 9.236], [8.041, 0.961, 3.713], [3.573, 2.452, 10.071], [1.46, 6.435, 3.855], [6.691, 6.526, 6.019], [6.157, 8.942, 9.282], [9.387, 7.076, 8.009], [0.367, 9.808, 7.339], [4.111, 4.797, 2.422], [6.302, 0.928, 1.053], [7.737, 6.129, 10.677]], "O": [[5.374, 6.562, 9.911], [0.288, 8.152, 4.086], [3.397, 6.645, 1.077], [2.036, 4.822, 2.652], [10.238, 3.758, 0.523], [8.43, 10.636, 5.432], [8.475, 5.945, 6.586], [4.629, 8.975, 0.089], [0.877, 7.197, 1.768], [2.655, 1.339, 3.815], [4.751, 3.56, 3.73], [9.437, 2.476, 3.334], [3.692, 6.166, 3.937], [3.637, 0.879, 8.629], [1.528, 2.997, 10.007], [1.082, 1.89, 1.841], [1.359, 10.304, 9.028], [4.631, 0.786, 2.317], [6.718, 5.528, 4.374], [10.481, 5.686, 3.342], [4.09, 2.129, 6.261], [8.42, 5.671, 1.801], [7.555, 7.954, 4.822], [6.913, 2.29, 2.512], [7.305, 10.457, 2.399], [3.543, 10.444, 6.248], [0.594, 10.472, 5.248], [1.935, 8.326, 6.978], [5.468, 1.873, 10.405], [2.91, 0.642, 0.289], [4.357, 4.112, 9.207], [10.161, 9.912, 0.491], [4.222, 8.96, 8.469], [6.922, 7.81, 0.866], [6.312, 0.923, 4.972], [9.869, 8.428, 6.47], [0.816, 3.782, 7.454], [10.011, 2.148, 6.328], [3.26, 6.256, 8.093], [1.646, 1.295, 7.004], [9.735, 10.712, 3.299], [5.333, 8.065, 3.094], [1.753, 8.208, 10.494], [9.489, 2.805, 8.808], [5.681, 5.878, 1.733], [1.308, 5.502, 10.697], [6.532, 9.843, 7.58], [3.424, 3.428, 1.013], [8.877, 8.067, 2.698], [5.793, 5.535, 7.571], [9.568, 7.415, 0.296], [0.922, 2.873, 4.87], [0.356, 6.169, 8.231], [2.831, 8.43, 4.177], [7.634, 7.583, 8.998], [8.316, 1.59, 0.532], [9.081, 5.435, 9.326], [7.063, 10.208, 10.582], [1.566, 10.376, 2.614], [1.324, 5.885, 5.686], [9.855, 0.278, 8.096], [7.273, 4.212, 0.056], [7.633, 1.594, 7.344], [4.775, 7.803, 5.775], [10.349, 8.633, 8.829]], "Si": [[3.284, 0.981, 7.027], [4.243, 7.668, 4.202], [1.894, 6.843, 0.553], [9.216, 1.673, 7.673], [0.787, 2.558, 6.434], [4.61, 5.647, 8.699]], "Sr": [[6.743, 3.278, 8.812], [9.716, 4.431, 5.093], [10.694, 1.126, 10.42]]}}, "run_times": ["melt and quench on the learned potential PET-MAD-S 1.6 (with VASP's single points, to correct its pressure), 6 runs (99 to 101 atoms): 2,920 to 3,459 s each on 4 vCPUs (Intel Xeon).", "r²SCAN+rVV10 relaxation in VASP, 6 runs (99 to 101 atoms): 426 to 1,482 s each on 16 vCPUs (AMD EPYC).", "r²SCAN response to a field in VASP, 4 runs (99 to 101 atoms): 1,143 to 1,814 s each on 16 vCPUs (AMD EPYC).", "r²SCAN+rVV10 force constants in VASP, 4 runs (99 to 101 atoms): 623 to 901 s each on 16 vCPUs (AMD EPYC).", "r²SCAN+rVV10 elastic constants in VASP, 5 runs (99 to 101 atoms): 956 to 3,955 s each on 16 vCPUs (AMD EPYC).", "HSE06 levels in VASP, 4 runs (99 to 101 atoms): 182 to 245 s each on 16 vCPUs (AMD EPYC).", "r²SCAN optical spectrum in VASP, 4 runs (99 to 101 atoms): 445 to 863 s each on 16 vCPUs (AMD EPYC).", "r²SCAN+rVV10 elastic constants in VASP, with no result: 1,862 s on 16 vCPUs (AMD EPYC)."]}